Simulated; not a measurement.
{"formula": "Co2PdPt", "space_group": "P4/nmm", "property": "magnetic ground state among collinear orders", "method": {"name": "r²SCAN", "program": "dft", "known_error": "On metals of V to Ni other than oxides and halides in our tests, it told rightly whether a magnet has a net moment or is an antiferromagnet in 82 of 96, made strong magnets' net moments 14% too large on average, and gave moments to 13 of 22 that have no magnetic order. Its competing phases and elements may have used any of our builds. Put on one zero, their energies agreed within 0.13 meV per atom in nine of ten, but about one magnetic run in fifty ended in another state."}, "notes": ["The moments are spins alone, and a site's is that within a sphere whose radius is about 0.4 of its atom's shortest bond.", "A label such as Co1 counts that element's sites, in the structure's order.", "The values with spin–orbit coupling rest on a further run, with no atom moved and the spins started along c. All the others leave it out.", "Moments that are too large can reverse the polarisation's sign, as they do in iron.", "r²SCAN puts the magnetic metals Cr, Fe and Co too low in energy beside many of their compounds, so one that has been made can seem unstable, most of all where that element is among its competing phases.", "In our tests r²SCAN made most magnetic metals' net moments too large, a few by over half. A weak moment can be several times too large, and even a large one may not be real."], "caution": "Some of these results are doubtful; see the notes after them.", "values": {"magnetic_order": "ferromagnetic", "kind_of_order_is_decided_in_this_method": true, "net_moment_μB_per_formula_unit": 4.69, "magnetisation_T": 1.04, "site_moments_μB": {"Co1": 2.07, "Co2": 2.23, "Pd": 0.31, "Pt": 0.35}, "spin_polarisation_at_fermi_level_percent": -56, "with_spin_orbit": {"sizes_of_spin_moments_μB": {"Co": {"from": 2.06, "to": 2.22}, "Pd": 0.3, "Pt": 0.34}, "net_spin_moment_μB_per_formula_unit": 4.67}, "without_it_on_the_same_k_points": {"sizes_of_spin_moments_μB": {"Co": {"from": 2.07, "to": 2.23}, "Pd": 0.3, "Pt": 0.35}, "net_spin_moment_μB_per_formula_unit": 4.69}, "list_of_orders": [{"order": "parallel spins", "energy_meV_per_magnetic_atom": 0}, {"order": "spins opposed in none of the Co1–Co1 pairs at 2.44 Å, none of the Co1–Co2 pairs at 3.72 Å and all of the Co2–Co2 pairs at 6.02 Å", "energy_meV_per_magnetic_atom": 13.8}, {"order": "spins opposed in none of the Co1–Co1 pairs at 2.44 Å, all of the Co1–Co2 pairs at 3.72 Å and none of the Co2–Co2 pairs at 6.02 Å", "energy_meV_per_magnetic_atom": 44}, {"order": "spins opposed in all of the Co1–Co1 pairs at 2.44 Å, none of the Co1–Co2 pairs at 3.72 Å and none of the Co2–Co2 pairs at 6.02 Å", "energy_meV_per_magnetic_atom": 179}]}, "structure": {"origin_choice": 2, "cell": {"a": 2.679, "c": 14.68}, "sites": [["Co", "2c", 0.25, 0.25, 0.0523], ["Co", "2c", 0.25, 0.25, 0.3054], ["Pd", "2c", 0.25, 0.25, 0.5713], ["Pt", "2c", 0.25, 0.25, 0.8212]], "relaxed_in": "r²SCAN", "starting_structure": "a calculated one from the Alexandria database"}, "ground_state": {"method": "r²SCAN", "program": "dft", "energy_above_hull_meV_per_atom": 34}, "notes_on_the_results": {"notes": ["By their coarse meshes of k-points, the list's energies can be several meV off.", "The polarisation is averaged over about 0.1 eV, and is negative since it favours the minority spin.", "This is the lowest state found from 15 collinear starts. The list's distances and energies, per Co, are from rougher runs with fewer k-points, on the structure relaxed from parallel spins. With the full k-points, and relaxed only where that promised a gain, the best other state lies 13.8 meV per Co higher. The list leaves out further states, from +59 up."]}}